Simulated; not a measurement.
{"formula": "TlBaVSe4", "space_group": "P2_1/m", "property": "orbital make-up of the electronic states", "method": {"name": "r²SCAN+rVV10, with Löwdin's projections of the states", "program": "our DFT code", "known_error": "In our tests on 61 crystals, our DFT code and VASP agreed within 0.05 eV on a centre and 1 point on a share nine times in ten, but another choice of orbitals often changes a share by 10 to 60% of itself, and typically moves a centre by 0.1 eV, or by 0.3 for an early metal's d and 0.7 for a metal's p."}, "notes": ["Our DFT code projects the states on free atoms' orbitals, made orthogonal by Löwdin's method, and our own script averages over energy, so counts and shares are approximate.", "A shell's centre is the mean energy of the middle 80% of its filled states, over all its element's atoms, and its marks are the means around their 10% and 90% points. Its count includes its share of the bonds, so a formally empty shell has one too.", "Energies are from the valence-band top, and states are counted down to −17 eV. A shell may have gaps between its marks, so its centre is a mean and needn't be a level. Weight in a distant band can pull a mark far out, and the centre too.", "The shares of the highest filled and the lowest empty state are means over any states that are degenerate with them. Those within 0.3 eV can differ, since a flatter band nearby can outweigh that state.", "The rest of the states lies in shells that aren't named, such as most elements' outer s, or in no orbital, as between the atoms. Most metals' empty p shells aren't projected on, so their neighbours' counts and shares take in part of that weight.", "The empty d shell of Ba is projected on for the shares, and not for the counts.", "The d shell of Ba is wide enough to take in part of the neighbours' states, so its weight in the filled states can be too high.", "These states are calculated without spin–orbit coupling, which would split Ba 5p, Se 4p and Tl 6p.", "The remaining notes are on the crystal's structure and ground state.", "The gap in r²SCAN+rVV10 is typically 20 to 30% too narrow, by our tests."], "values": {"filled_shells": {"Tl 6s": {"electrons_per_atom": 1.9, "centre_eV": -4.22, "lower_mark_eV": -5.2, "upper_mark_eV": -1.2}, "Tl 6p": {"electrons_per_atom": 0.9, "centre_eV": null, "lower_mark_eV": null, "upper_mark_eV": -1.2}, "Ba 5p": {"electrons_per_atom": 6.0, "centre_eV": -12.52, "lower_mark_eV": -13.1, "upper_mark_eV": -11.7}, "V 3d": {"electrons_per_atom": 3.8, "centre_eV": -2.18, "lower_mark_eV": -4.8, "upper_mark_eV": -1.3}, "Se 4p": {"electrons_per_atom": 4.7, "centre_eV": -1.9, "lower_mark_eV": -3.4, "upper_mark_eV": -0.6}}, "shares_within_0.3_eV_of_the_valence_band_top_percent": {"Se 4p": 92, "V 3d": 3, "Ba 5d": 3, "Tl 6p": 1, "the rest": 2}, "shares_within_0.3_eV_of_the_conduction_band_bottom_percent": {"V 3d": 69, "Se 4p": 19, "Tl 6p": 4, "Ba 5d": 4, "the rest": 3}, "shares_of_the_highest_filled_state_percent": {"Se 4p": 95, "V 3d": 2, "Ba 5d": 2, "the rest": 1}, "shares_of_the_lowest_empty_state_percent": {"V 3d": 72, "Se 4p": 14, "Tl 6p": 5, "Ba 5d": 4, "the rest": 4}}, "structure": {"cell": {"a": 6.894, "b": 6.95, "c": 9.234, "beta": 108.37}, "sites": [["Tl", "2e", 0.2006, 0.25, 0.4217], ["Ba", "2e", 0.2804, 0.25, 0.9679], ["V", "2e", 0.6833, 0.25, 0.7834], ["Se", "2e", 0.8412, 0.25, 0.043], ["Se", "2e", 0.9055, 0.25, 0.6494], ["Se", "4f", 0.4722, 0.5067, 0.7175]], "relaxed_in": "r²SCAN+rVV10", "starting_structure": "a calculated one from the Alexandria database"}, "ground_state": {"method": "r²SCAN+rVV10", "program": "our DFT code", "energy_above_hull_meV_per_atom": 0, "magnetic_order": "none"}, "notes_on_the_results": {"notes": ["Part of Tl 6p lies far down, among the s bands, which pull its lower mark down to −12.5 eV, and can pull its centre too, which comes out at −4.27 eV, so neither is given as a value.", "The highest energy at which Ba 5p holds most of the states is −12.39 eV, with no empty range between that and the next filled states."]}, "run_times": {"this_property": ["Our DFT code, r²SCAN+rVV10 single point with density of states, 2 runs (14 atoms, 48 k-points, 504-point k-mesh for the density of states): 40 to 84 s each on 16 vCPUs.", "Of these, the runs added for the analysis of the shells (methods run: r²SCAN+rVV10) used 11 vCPU-minutes.", "Of these, the runs added for the analysis of the band edges (methods run: r²SCAN+rVV10) used 22 vCPU-minutes.", "A calculation may also rest on runs that weren't added for it."]}}